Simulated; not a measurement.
{"formula": "YMgAlS4", "space_group": "Imma", "property": "phonon spectrum", "method": {"name": "harmonic phonons by finite displacements in r²SCAN", "program": "The DFT code for the forces and phonopy 4.13 for the interpolation, with our own scripts for the force constants and sums", "known_error": "In our tests of r²SCAN on insulators without moments, the highest optical frequency at Γ, without any longitudinal shift, was typically 1.3% from the measured one (91 crystals) and the entropy at 298 K 1.2% (62), with nine in ten within about 6 and 4%, but one soft polar mode was 30% too low."}, "notes": ["The force constants are from frozen waves at 5 distinct wavevectors, on a superlattice that is at least 15 Å across.", "The LO–TO splitting is from Born charges and ε∞ found by perturbation theory with r²SCAN.", "The optical frequencies at Γ are without the shift of the longitudinal modes.", "The sums over the modes are given whether or not the crystal survives to each temperature, and leave out anharmonicity and thermal expansion.", "An instability between the calculated wavevectors could be missed, as could a weak one to a uniform strain.", "The Debye temperature is that of a Debye spectrum with the same mean frequency, and can lie far from the usual one, which rests on the sound waves.", "The dispersion's lines are in the reciprocal axes of the conventional cell, and run from Γ up to the wave that doubles the primitive cell. A point with * is interpolated, which is least sure for the lowest branches, and can make a real mode imaginary. At ζ = 0 the longitudinal modes have their shift for that direction.", "Wavevectors q are in the reciprocal axes of the conventional cell.", "The remaining notes are on the crystal's structure and ground state.", "The gap in r²SCAN is typically 20 to 30% too narrow, by our tests."], "structure": {"cell": {"a": 7.511, "b": 7.547, "c": 10.607}, "sites": [["Y", "4a", 0, 0, 0], ["Mg", "4c", 0.25, 0.25, 0.25], ["Al", "4e", 0, 0.25, 0.6297], ["S", "8h", 0, 0.0063, 0.2549], ["S", "8i", 0.2427, 0.25, 0.4975]], "relaxed_in": "r²SCAN", "starting_structure": "a calculated one from the Alexandria database"}, "values": {"has_imaginary_modes": false, "highest_frequency_cm-1": 457, "optical_frequencies_at_gamma_cm-1": [72, 72, 90, 115, 128, 141, 144, 144, 144, 145, 149, 162, 213, 217, 218, 219, 219, 220, 228, 229, 230, 245, 256, 259, 266, 270, 288, 288, 297, 305, 306, 365, 367, 370, 376, 378, 388, 390, 392], "highest_longitudinal_frequency_at_gamma_cm-1": 457, "frequencies_at_zone_boundary_cm-1": {"q = (1/2, 0, 1/2)": [60, 66, 69, 94, 99, 101, 114, 119, 132, 147, 169, 172, 177, 180, 182, 185, 212, 218, 218, 219, 226, 230, 243, 244, 245, 249, 251, 265, 266, 270, 276, 287, 292, 301, 356, 362, 380, 381, 391, 391, 396, 453], "q = (0, 1/2, 1/2)": [67, 72, 73, 76, 91, 111, 128, 137, 139, 151, 152, 159, 162, 182, 189, 193, 214, 220, 220, 229, 229, 237, 243, 244, 246, 250, 251, 253, 262, 276, 283, 287, 289, 298, 359, 366, 370, 373, 378, 392, 416, 447], "q = (0, 0, 1)": [70, 83, 86, 101, 104, 111, 115, 137, 142, 147, 161, 161, 172, 181, 190, 208, 213, 215, 219, 222, 232, 232, 235, 241, 243, 251, 254, 256, 261, 268, 284, 288, 288, 294, 361, 361, 368, 368, 373, 397, 419, 445], "q = (1/2, 1/2, 0)": [81, 81, 89, 89, 118, 118, 126, 126, 145, 145, 153, 153, 182, 182, 190, 190, 214, 214, 224, 224, 234, 234, 242, 242, 244, 244, 256, 256, 260, 260, 286, 286, 293, 293, 360, 360, 371, 371, 379, 379, 435, 435]}, "dispersion_cm-1": {"(ζ, 0, 0)": {"ζ = 0": [0, 0, 0, 72, 72, 90, 115, 128, 141, 144, 144, 145, 149, 149, 162, 213, 217, 218, 219, 219, 220, 228, 230, 232, 256, 259, 266, 269, 270, 288, 288, 297, 306, 309, 365, 370, 376, 378, 388, 390, 392, 457], "ζ = 1/2*": [53, 69, 81, 82, 104, 107, 115, 121, 135, 144, 152, 154, 181, 184, 186, 203, 212, 216, 219, 222, 223, 225, 233, 235, 245, 247, 262, 266, 270, 278, 278, 281, 296, 297, 350, 374, 380, 382, 386, 393, 398, 448], "ζ = 1": [70, 83, 86, 101, 104, 111, 115, 137, 142, 147, 161, 161, 172, 181, 190, 208, 213, 215, 219, 222, 232, 232, 235, 241, 243, 251, 254, 256, 261, 268, 284, 288, 288, 294, 361, 361, 368, 368, 373, 397, 419, 445]}, "(0, ζ, 0)": {"ζ = 0": [0, 0, 0, 72, 72, 90, 115, 128, 141, 144, 144, 144, 145, 149, 162, 213, 218, 219, 219, 220, 228, 229, 230, 245, 256, 259, 266, 270, 270, 288, 288, 305, 306, 317, 365, 367, 370, 376, 378, 390, 392, 449], "ζ = 1/2*": [70, 70, 78, 90, 93, 114, 132, 132, 137, 139, 144, 165, 169, 172, 175, 210, 213, 215, 228, 233, 234, 234, 237, 242, 244, 248, 250, 252, 271, 277, 279, 284, 292, 303, 362, 365, 367, 369, 383, 390, 420, 440], "ζ = 1": [70, 83, 86, 101, 104, 111, 115, 137, 142, 147, 161, 161, 172, 181, 190, 208, 213, 215, 219, 222, 232, 232, 235, 241, 243, 251, 254, 256, 261, 268, 284, 288, 288, 294, 361, 361, 368, 368, 373, 397, 419, 445]}, "(0, 0, ζ)": {"ζ = 0": [0, 0, 0, 72, 72, 90, 115, 129, 141, 144, 144, 145, 145, 149, 162, 213, 217, 219, 219, 220, 228, 229, 230, 245, 248, 256, 260, 266, 270, 288, 297, 297, 305, 316, 367, 368, 370, 378, 388, 390, 392, 452], "ζ = 1/2*": [55, 57, 80, 81, 90, 97, 114, 122, 138, 140, 142, 155, 161, 175, 180, 212, 214, 219, 220, 221, 231, 234, 242, 242, 248, 253, 259, 262, 264, 266, 287, 291, 299, 299, 360, 368, 372, 377, 381, 394, 405, 449], "ζ = 1": [70, 83, 86, 101, 104, 111, 115, 137, 142, 147, 161, 161, 172, 181, 190, 208, 213, 215, 219, 222, 232, 232, 235, 241, 243, 251, 254, 256, 261, 268, 284, 288, 288, 294, 361, 361, 368, 368, 373, 397, 419, 445]}}, "density_of_states": {"bin_width_cm-1": 25, "percent_of_modes": [0, 1, 3, 7, 6, 8, 7, 5, 9, 15, 10, 9, 1, 0, 7, 7, 2, 2, 0]}, "mean_frequency_cm-1": 231, "mean_frequency_by_element_cm-1": {"Y": 151, "Mg": 212, "Al": 303, "S": 238}, "debye_temperature_of_the_mean_frequency_K": 443, "widest_gap_cm-1": 33, "branch_groups": [{"branches": 34, "range_cm-1": [0, 317], "kinetic_energy_percent": {"S": 58, "Y": 17, "Mg": 17}}, {"branches": 8, "range_cm-1": [350, 457], "kinetic_energy_percent": {"S": 54, "Al": 42}}], "zero_point_energy_meV_per_atom": 43.0, "vibrational_free_energy_meV_per_atom": {"50 K": 43, "100 K": 41, "200 K": 27, "298 K": 5, "600 K": -106, "1000 K": -312}, "vibrational_entropy_J_per_K_mol_atoms": {"50 K": 1.8, "100 K": 7.0, "200 K": 18.0, "298 K": 26.4, "600 K": 42.8, "1000 K": 55.3}, "isochoric_heat_capacity_J_per_K_mol_atoms": {"50 K": 4.1, "100 K": 11.7, "200 K": 19.6, "298 K": 22.2, "600 K": 24.2, "1000 K": 24.7}, "isochoric_specific_heat_at_298_K_J_per_g_K": 0.579, "mean_on_site_force_constant_N_per_m": {"Y": 158, "Mg": 72, "Al": 166, "S": 122}, "rms_displacement_along_one_axis_at_298_K_Å": {"Y": 0.092, "Mg": 0.109, "Al": 0.086, "S": 0.091}, "rms_displacement_along_one_axis_at_0_K_Å": {"Y": 0.041, "Mg": 0.062, "Al": 0.051, "S": 0.052}, "rms_displacement_by_axis_at_298_K_Å": {"Y": {"a": 0.097, "b": 0.082, "c": 0.096}, "Mg": {"a": 0.104, "b": 0.117, "c": 0.107}, "Al": {"a": 0.084, "b": 0.086, "c": 0.086}, "S": {"a": 0.089, "b": 0.093, "c": 0.092}}}, "ground_state": {"method": "r²SCAN", "program": "dft", "energy_above_hull_meV_per_atom": 63, "magnetic_order": "none"}, "notes_on_the_results": {"notes": ["The zone's boundary is listed only where a wave doubles the cell. The softest mode there has 69% of its kinetic energy on Y and 28% on S. Y moves furthest."]}, "run_times": {"this_property": ["r²SCAN single point, 19 runs (14 atoms, 4×4×4 k-mesh): 17 to 30 s each on 4 vCPUs (AMD EPYC), summing to 7.8 min.", "r²SCAN single point, 46 runs (28 atoms, 32 k-points): 8 to 17 s each on 16 vCPUs, summing to 11 min.", "r²SCAN DFPT permittivity and Born charges with their ground state (14 atoms, 48 k-points, further k-points of its own for the field's response): 21 s on 16 vCPUs (AMD EPYC).", "phonopy, phonon spectrum and thermal properties from given force constants (14 atoms): 4 s on 4 vCPUs (AMD EPYC).", "phonopy, phonon density of states from given force constants (14 atoms): 2 s on 4 vCPUs (AMD EPYC).", "phonopy, phonon dispersion from given force constants (14 atoms): 1 s on 4 vCPUs (AMD EPYC).", "Together these used 3.5 vCPU-hours."]}}